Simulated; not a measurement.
{"formula": "Ca2SnMoO6", "space_group": "P2_1/c", "property": "lattice thermal conductivity", "of": {"temperature_K": 600}, "method": {"name": "the phonons' Boltzmann equation with three-phonon, four-phonon and isotope scattering but none by spins, and wave-like tunnelling between branches, on forces from r²SCAN", "program": "The DFT code, phono3py 4.13 and FourPhonon 1.3, with our own scripts for the force constants", "known_error": "Our test against measurement left out runs that failed such a check."}, "notes": ["The crystal is taken as perfectly ordered, and any mixing of its elements on one kind of site, as in a solid solution, would usually lower the conductivity, and greatly if their masses differ widely.", "The forces are those of the ferromagnetic state that was calculated, at 0 K. Heat that the spins carry is left out, and so is their scattering of phonons. That scattering would lower the lattice's part, above all where the spins are disordered. In our test at 300 K, MnF₂, MnO and MnTe, and NiO and Fe₂O₃ with a U, came out at 0.7 to 1.4 times their measured conductivities, but Cr₂O₃ at 3.4 times.", "An element's sites are numbered in the order in which the structure lists them.", "Wavevectors q are in the reciprocal axes of the conventional cell.", "The values leave out spin–orbit coupling.", "The remaining notes are on the crystal's structure and ground state.", "r²SCAN can choose the wrong magnetic order, or give one to a crystal that really has none."], "caution": "Some of these results are doubtful; see the notes after them.", "structure": {"cell": {"a": 5.463, "b": 5.714, "c": 9.493, "beta": 124.65}, "sites": [["Ca", "4e", 0.2653, 0.0546, 0.7497], ["Sn", "2a", 0, 0, 0], ["Mo", "2d", 0.5, 0, 0.5], ["O", "4e", 0.1536, 0.0389, 0.2548], ["O", "4e", 0.2519, 0.6975, 0.05], ["O", "4e", 0.3552, 0.1972, 0.0544]], "relaxed_in": "r²SCAN", "starting_structure": "a calculated one from the Alexandria database"}, "values": {"conductivity_W_per_m_K": null}, "ground_state": {"method": "r²SCAN", "program": "dft", "energy_above_hull_meV_per_atom": 87, "magnetic_order": "ferromagnetic"}, "notes_on_the_results": {"notes": ["The conductivity isn't settled, since the fitted force constants miss the cubic forces by 31.9%, where the limit is 25%. That is a failure of the fit, which in a magnet or a metal can come of the electrons changing their state as the atoms move.", "The solution itself came to 3.37 W/(m K), as a mean over directions. That and the figures below may be far off, and count as no values. The force constants were fitted to the forces in 70 randomly displaced supercells, with Born charges found by perturbation theory with PBEsol+U, on the crystal as relaxed in that, with a U of 4.38 eV on Mo.", "By direction, the solution came to 3.51 W/(m K) along a, 3.32 along b and 3.27 along c.", "The heat capacity is 3.19 MJ/(m³ K). In displacements as large as classical thermal motion's, the cubic forces are 25% of the harmonic ones. The strongest bonds set that figure, which says little of a loosely held atom. Over all the modes, most of which carry little heat, the phonons' widths are on average 4.1% of their frequencies. Four-phonon collisions make 9% of the scattering of those that carry the heat.", "Half of the heat is carried by phonons below 83 cm⁻¹, and nine tenths below 247, in a spectrum that reaches 719. Half is carried by free paths of over 11 nm, in modes that hold 0.75% of the heat capacity. Half is carried by phonons that are faster than 3.5 km/s, and half by those that live longer than 3.0 ps. These medians follow whichever modes still carry the heat, so more scattering can raise them.", "By frequency, in steps of 50 cm⁻¹ from zero, the shares of the heat are 20, 42, 16, 7, 5, 3 and 2%, with 5% above 350. By branch, counted from the lowest at each wavevector, the first 6 carry 21, 21, 25, 4, 3 and 1%, and the other 54 together 25%.", "These are the 8 modes with the largest shares of the heat on this mesh of 315 wavevectors, each with its number of equivalent wavevectors, its frequency, speed and lifetime, and their joint share: branch 3 at q = (0, 1/7, 0), ×2, 59 cm⁻¹, 7.0 km/s, 8.4 ps, 3.4%; branch 3 at q = (1/9, 0, 0), ×2, 57 cm⁻¹, 6.7 km/s, 9.5 ps, 3.2%; branch 3 at q = (1/9, 0, −1/5), ×2, 52 cm⁻¹, 6.6 km/s, 9.2 ps, 2.8%; branch 3 at q = (1/9, 1/7, 0), ×4, 83 cm⁻¹, 6.8 km/s, 4.4 ps, 2.7%; branch 3 at q = (0, 1/7, 1/5), ×4, 84 cm⁻¹, 6.7 km/s, 4.4 ps, 2.6%; branch 3 at q = (0, 0, 1/5), ×2, 61 cm⁻¹, 7.0 km/s, 6.0 ps, 2.2%; branch 3 at q = (1/9, 1/7, −1/5), ×4, 81 cm⁻¹, 6.7 km/s, 3.6 ps, 2.1%; branch 2 at q = (1/9, 0, 0), ×2, 33 cm⁻¹, 3.9 km/s, 18 ps, 2.0%. The modes nearest Γ also stand for the longer waves that the mesh misses, so their shares, and those of the lowest frequencies, depend on the mesh.", "It would be 8% higher without four-phonon scattering, the same with one isotope of each element, and the same by relaxation times. Tunnelling between modes gives 24% of it, or 0.80 W/(m K), which is left out of the shares of the heat above. Our own correction for the longest sound waves, which phono3py's mesh samples poorly, gives 12% of the conductivity. In grains of 100 nm, whose walls scatter every phonon, it is 2.92 W/(m K), or 87% as much. That includes 0.80 W/(m K) of tunnelling, which was calculated again with the walls' scattering added to the modes' widths. Of the heat in those grains, tunnelling aside, half is carried below 90 cm⁻¹ and nine tenths below 268, and the lowest three branches carry 61%. With tunnelling, the conductivity within such a grain is 3.01 W/(m K) along a, 2.89 along b and 2.85 along c. Tunnelling isn't calculated again for the mean values without four-phonon scattering and with one isotope of each element, but is held at 0.80 W/(m K).", "By the fitted force constants, the lowest optical mode at Γ is 112 cm⁻¹, with 34% of its kinetic energy on Sn, 26% on O (13% on O3 and 12% on O2), 24% on Mo and 17% on Ca; and the lowest mode of the waves that double the cell, at q = (0, 0, 1/2), is 70 cm⁻¹, with 33% of its kinetic energy on Sn, 26% on Mo, 23% on O (10% on O3) and 18% on Ca. A mode can be low because its atoms are heavy, so these shares needn't show which atom is held most loosely.", "At 600 K its phonons are strongly damped. Heat then also shifts their frequencies, which is left out, and can change the value by a third or more.", "A separate calculation of its harmonic spectrum, by frozen waves, found no imaginary mode at its own wavevectors.", "The remaining notes are on the crystal's structure and ground state.", "Without a U, the gap in r²SCAN of a compound with moments on an open d shell can be several times too narrow."]}, "run_times": {"this_property": ["Drawing of randomly displaced supercells: 2 s on 4 vCPUs (AMD EPYC).", "r²SCAN single point, 74 runs (spin-polarised): from 72 s (60 atoms, 30 k-points) to 12 min (100 atoms, 48 k-points) on 16 vCPUs (AMD EPYC), summing to 4.1 h.", "PBEsol+U single point, 4 runs (20 atoms, spin-polarised): from 10 s (24 k-points, light settings) to 16 s (36 k-points) on 4 vCPUs (AMD EPYC), summing to 52 s.", "PBEsol+U single point (20 atoms, 160 k-points, spin-polarised): 22 s on 16 vCPUs (AMD EPYC).", "PBEsol+U search for the lowest filling of the orbitals, 2 runs (20 atoms, 12 k-points, spin-polarised, light settings): 11 s to 1.8 min each on 4 vCPUs (AMD EPYC).", "PBEsol+U relaxation (20 atoms, 36 k-points, spin-polarised, 6 steps): 13 s on 16 vCPUs (AMD EPYC).", "PBEsol+U single point with band energies, 5 runs (20 atoms, 160 k-points, spin-polarised): from 19 s (bands at 9 k-points) to 29 s (bands at 30 k-points) on 16 vCPUs (AMD EPYC), summing to 1.9 min.", "PBEsol+U DFPT permittivity and Born charges with their ground state (20 atoms, 72 k-points, further k-points of its own for the field's response, spin-polarised): 84 s on 16 vCPUs (AMD EPYC).", "phono3py and FourPhonon, phonon Boltzmann transport with three-phonon scattering and randomly sampled four-phonon processes, after a fit of force constants to given forces (20 atoms, 315 three-phonon q-points): 8.8 min on 16 vCPUs (AMD EPYC).", "Together these used 70 vCPU-hours."]}}